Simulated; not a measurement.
{"formula": "Ti5Sn3As", "space_group": "P6_3/mcm", "property": "Mössbauer parameters", "of": {"nucleus": "119Sn"}, "method": {"name": "r²SCAN", "program": "dft", "known_error": "In our tests its isomer shifts missed 27 measured ones by 0.12 mm/s on average, and its splittings were typically a quarter off, and too large for tin(II)."}, "notes": ["The parameters are for atoms at rest. Velocities are for the γ ray of 23.87 keV. The splitting has the sign of eQVzz, for the excited level's tabulated quadrupole moment Q of −132 mb (Stone, IAEA, INDC(NDS)-0833, 2021).", "The isomer shift is against CaSnO₃ or SnO₂, from the density at the nucleus by a straight line that is fitted to the measured shifts of 27 sites. How well it ranks similar crystals hasn't been tested.", "Spin–orbit coupling is left out, which can move the gradients at and beside Sn. In our tests it moved some heavy elements' by next to nothing, and Bi's in Bi₂Se₃ by over half.", "Where the asymmetry is near 1, the signs and Vzz's axis say little."], "values": {"sites": {"Sn": {"isomer_shift_mm_per_s": 1.71, "quadrupole_splitting_mm_per_s": 1.09, "Vzz_1e21_V_per_m2": -11.6, "asymmetry": 0.91, "Vzz_axis": "at right angles to c"}}}, "structure": {"cell": {"a": 8.219, "c": 5.59}, "sites": [["Ti", "4d", "1/3", "2/3", 0], ["Ti", "6g", 0.2605, 0, 0.25], ["Sn", "6g", 0.6027, 0, 0.25], ["As", "2b", 0, 0, 0]], "relaxed_in": "r²SCAN", "starting_structure": "a guess, made by putting other elements into another crystal's structure, and relaxing or resizing it with learned potentials"}, "ground_state": {"method": "r²SCAN", "program": "dft", "energy_above_hull_meV_per_atom": 0, "magnetic_order": "none"}, "notes_on_the_results": {"notes": ["By Löwdin's projections, Sn's valence shell holds 1.39 s and 3.22 p electrons, of which the p orbital along the axis of Vzz holds 1.17 electrons, and the two across it 1.02 each on average. These counts move charge from anions to cations, so they compare only between sites with like neighbours, and to about 0.03 electron. In our tests an imbalance of under 0.2 electron followed the gradient poorly. In a few test crystals an s electron was worth about +3.6 mm/s of shift, and a p electron −0.4."]}, "run_times": {"this_property": ["r²SCAN single point with electric field gradients (18 atoms, 768 k-points): 17 s on 16 vCPUs (Intel Xeon).", "r²SCAN single point with electric field gradients (18 atoms, 324 k-points): 36 s on 4 vCPUs (Intel Xeon).", "r²SCAN single point (18 atoms, 324 k-points): 48 s on 4 vCPUs (Intel Xeon).", "Together these used 10 vCPU-minutes."]}}